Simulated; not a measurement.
{"formula": "Sc2PtCuGa4", "space_group": "Amm2", "property": "surface energy and work function", "of": {"face": "(1 0 2)", "terminations": ["half a plane of Sc, with 2 Ga at 0.84 Å beneath it as cut", "half a plane of Sc, with Sc at 0.67 Å and Ga at 1.43 Å beneath it as cut"]}, "method": {"name": "r²SCAN on a slab", "program": "dft", "known_error": "In our r²SCAN tests, work functions were 0.2 eV too low on average and up to 0.7 (37 faces of 16 crystals), and five elements' mean surface energies within 21% of measurement; compounds' are untested."}, "notes": ["The surface stress is rough: in our test on one face of a metal, it went from 0.8 to 1.9 N/m with the mesh and the thickness.", "The cut leaves half of one plane on each side, and a face that ends in a whole plane can have very different values.", "The slab's two sides differ, so its energy and stress are their means, and any pair of numbers is in the order of the terminations.", "The slab is bare and stoichiometric. A learned potential (PET-OMat) chose its cut and starting positions, from which r²SCAN relaxed it, with its middle held. A reconstruction may have been missed, and no other thickness was tried.", "The values leave out spin–orbit coupling."], "values": {"mean_surface_energy_J_per_m2": 1.54, "work_function_eV": [4.2, 3.15], "mean_tensile_surface_stress_averaged_over_directions_N_per_m": 1.4, "outer_atoms_move_out_from_slab_middle_A": [{"Sc": -0.27}, {"Sc": -0.43}]}, "structure": {"cell": {"a": 6.433, "b": 4.174, "c": 9.735}, "sites": [["Sc", "2a", 0, 0, 0], ["Sc", "2b", 0.5, 0, 0.1639], ["Pt", "2a", 0, 0, 0.2863], ["Cu", "2b", 0.5, 0, 0.8799], ["Ga", "4c", 0.2068, 0, 0.712], ["Ga", "4c", 0.3045, 0, 0.4547]], "relaxed_in": "r²SCAN", "starting_structure": "a calculated one from the Open Quantum Materials Database", "slab": {"atoms": 48, "thickness_A": 11.6, "surface_cell": {"a": 8.33, "b": 8.35, "gamma": 104.5}}}, "ground_state": {"method": "r²SCAN", "program": "dft", "energy_above_hull_meV_per_atom": 10, "magnetic_order": "none"}, "notes_on_the_results": {"notes": ["The cut breaks 26.7 Sc–Ga (2.85 to 3.22 Å), 5.9 Sc–Cu (2.96 Å), 4.5 Sc–Pt (2.79 to 2.95 Å), 3.0 Cu–Ga (2.50 Å), 3.0 Ga–Ga (2.58 Å), 3.0 Pt–Ga (2.55 Å) and 3.0 Sc–Sc (3.59 Å) bonds per nm², for the two new faces together.", "Another cut of this face gives 1.44 J/m², as the mean of its two sides."]}, "run_times": {"this_property": ["The learned potential PET-OMat, first guess at the structure, which DFT may not use (8 atoms): 7 s on 4 vCPUs (Intel Xeon).", "The learned potential PET-OMat, screening and relaxations of candidate slabs, 3 runs (at most 112 atoms): from 38 s (1 face) to 4.8 min (13 faces) on 16 vCPUs, summing to 6.2 min.", "r²SCAN relaxation in a fixed cell, 6 runs (cell with vacuum): from 30 s (24 atoms, 54 k-points, 5 steps) to 3.4 min (48 atoms, 25 k-points, 5 steps) on 16 vCPUs (Intel Xeon), summing to 8.0 min.", "r²SCAN single point, 11 runs: from 20 s (8 atoms, 1,638 k-points) to 3.5 min (48 atoms, 49 k-points, cell with vacuum) on 16 vCPUs, summing to 14 min.", "Together these used 7.6 vCPU-hours.", "These runs were for 6 cuts of its faces together."]}}